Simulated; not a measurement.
{"formula": "TmHBrCl", "space_group": "P6_3mc", "property": "band gap", "method": {"name": "HSE06, without phonons or spin–orbit coupling", "program": "our DFT code"}, "notes": ["Real 4f levels can lie within the gap, and absorb light below it.", "The remaining notes are on the crystal's structure and ground state.", "Tm is calculated as trivalent, with its 4f electrons held in the core, so their moment and levels are left out. Its PAW file is pslibrary's, regenerated with an added f projector that was set by agreement with VASP.", "Tm's empty 4f level may really lie below the conduction band, and narrow the gap."], "structure": {"cell": {"a": 3.692, "c": 13.44}, "sites": [["Tm", "2a", 0, 0, 0], ["H", "2b", "1/3", "2/3", 0.0013], ["Br", "2b", "1/3", "2/3", 0.6421], ["Cl", "2b", "1/3", "2/3", 0.3727]], "relaxed_in": "r²SCAN+rVV10", "starting_structure": "a calculated one from the Open Quantum Materials Database"}, "values": {"band_gap_eV": 5.07, "gap_type": "direct", "valence_top_at": "Γ", "conduction_bottom_at": "Γ", "least_direct_gap_eV": 5.07}, "ground_state": {"method": "r²SCAN+rVV10", "program": "our DFT code", "energy_above_hull_meV_per_atom": 2, "band_gap_eV": 4.49, "magnetic_order_without_4f_moments": "none"}, "notes_on_the_results": {"on_the_method": {"known_error": "In our tests on ten ionic halides to which it gave 4 to 6 eV, HSE06 was 1.1 to 2.6 eV narrower than the measured band gap."}}, "run_times": {"this_property": ["Our DFT code, HSE06 single point with band energies (8 atoms, 50 k-points, bands at 2 k-points): 26 s on 16 vCPUs (Intel Xeon)."]}}